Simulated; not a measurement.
{"material": "amorphous Hf₈₈La₁₂ oxide", "nominal_atomic_percent": {"Hf": 29.93, "La": 4.08, "O": 65.99}, "how_its_cells_were_made": "The learned potential PET-MAD-S 1.6 cooled 6 melts of about 100 atoms (starting temperature 4400 to 4500 K) at 96 to 99 K/ps, with its pressure corrected to DFT's, to 45% of their starting temperature, and then to 300 K in a few ps. VASP, in r²SCAN+rVV10 without spin, then relaxed each glass's atoms and volume at 0 K. Springs kept the hot anions from pairing. So fast a quench leaves more disorder than a real glass has, and the composition may really crystallise or unmix.", "cell": "Number 4 of 6. One cell's values scatter about the glass's.", "atoms_in_the_cell": {"Hf": 30, "La": 4, "O": 66}, "structure": {"method": "A learned potential's quench, last relaxed in r²SCAN+rVV10 by our DFT code.", "cubic_cell_side_angstrom": 10.897, "positions_angstrom": {"Hf": [[5.25, 5.32, 6.09], [5.07, 4.68, 2.61], [3.31, 2.92, 8.26], [2.04, 3.58, 3.91], [8.58, 3.17, 3.49], [8.1, 6.81, 0.45], [6.78, 3.43, 10.14], [10.38, 5.56, 4.96], [5.21, 0.55, 8.01], [6.85, 10.14, 10.2], [6.16, 1.0, 2.02], [10.88, 2.64, 6.16], [7.64, 2.15, 7.22], [5.31, 2.12, 4.94], [2.68, 2.17, 0.96], [0.44, 7.16, 9.61], [9.89, 9.26, 1.57], [0.08, 4.74, 1.38], [8.47, 0.14, 4.57], [7.49, 8.35, 6.91], [2.58, 0.39, 6.2], [5.03, 9.79, 4.75], [0.7, 0.14, 3.39], [8.52, 5.6, 8.11], [2.12, 6.08, 6.83], [7.59, 6.95, 3.83], [1.23, 0.1, 9.36], [5.29, 8.09, 1.43], [10.56, 3.2, 9.32], [9.21, 1.44, 0.69]], "La": [[3.78, 8.6, 8.82], [2.25, 7.61, 3.27], [3.31, 5.49, 10.88], [10.77, 8.96, 6.12]], "O": [[10.44, 3.48, 4.4], [4.04, 7.81, 10.88], [3.73, 6.88, 6.02], [5.89, 5.76, 4.24], [10.43, 0.88, 4.92], [4.15, 9.94, 6.66], [4.04, 6.41, 2.15], [9.62, 2.16, 7.65], [0.9, 9.08, 2.27], [1.33, 4.53, 5.75], [8.62, 10.36, 0.33], [7.56, 3.81, 8.25], [8.82, 3.1, 10.39], [8.57, 9.94, 6.26], [8.26, 1.2, 2.66], [1.78, 9.92, 4.77], [5.6, 4.25, 0.68], [1.59, 1.94, 2.75], [1.77, 2.03, 5.34], [4.04, 3.83, 4.45], [0.85, 3.4, 0.07], [6.18, 3.51, 6.14], [4.9, 10.5, 9.77], [8.58, 5.16, 3.86], [9.77, 9.82, 3.66], [6.56, 6.51, 1.92], [1.23, 2.97, 7.99], [10.27, 5.3, 9.27], [4.07, 1.9, 6.63], [3.7, 4.67, 7.39], [7.01, 1.61, 0.32], [8.86, 7.61, 8.14], [10.56, 1.2, 9.95], [6.75, 6.32, 7.0], [5.37, 2.49, 8.82], [6.72, 8.19, 10.71], [3.28, 3.23, 10.2], [7.47, 5.53, 9.94], [2.98, 0.75, 8.38], [6.6, 8.43, 4.99], [2.47, 6.51, 8.9], [5.97, 10.07, 1.28], [9.72, 4.69, 6.65], [0.58, 7.24, 7.56], [3.03, 4.05, 2.08], [0.91, 10.77, 7.28], [7.24, 0.75, 8.69], [9.07, 7.21, 5.27], [6.31, 9.24, 8.17], [9.26, 5.52, 1.32], [9.84, 7.9, 10.88], [0.98, 7.01, 5.12], [0.87, 5.23, 3.18], [1.32, 9.03, 9.56], [1.14, 6.25, 0.45], [6.3, 0.8, 6.27], [6.4, 0.15, 3.91], [10.63, 0.32, 1.63], [4.38, 1.7, 1.84], [8.29, 2.11, 5.23], [8.45, 8.03, 2.32], [6.39, 3.01, 3.25], [9.8, 3.04, 1.93], [3.97, 0.6, 4.51], [4.37, 8.83, 3.18], [2.23, 0.51, 0.1]]}}, "density": {"method": "The volume that VASP's r²SCAN+rVV10 gave after the learned potential's quench.", "known_error": "It was 4% from the measured density (root mean square) in 45 oxide glasses and dense films.", "g_per_cm3": 8.94}, "thermal_conductivity": {"method": "Calculated by the harmonic theory of Allen and Feldman, in r²SCAN+rVV10 without spin, by our plane-wave PAW DFT code. That relaxed the cell's atoms again at its volume, to 0.003 eV/Å, and found its force constants by perturbation theory, at 500 eV and Γ. They were interpolated to 4×4×4 wavevectors, with the long-ranged forces of the Born charges. A mode's diffusivity sums its couplings to the others by the heat flux, and we gave that sum's delta function a Gaussian's standard deviation of 1.1 meV, which is four spacings of the lower half of the modes. The modes have Bose–Einstein statistics, and the structure is frozen at every temperature. Anharmonicity, the long free paths of sound waves, any electrons' heat and a film's interfaces are left out.", "known_error": "It usually reads low, and it failed its check on films. For about 55 bulk oxide glasses at room temperature, it gave a median 0.8 of the measured value, and 0.65 to 1.1 for eight in ten. About a quarter of those were measured as diffusivities, which we multiplied by our own heat capacities. For 19 oxide and nitride films the median was 0.8 too, but that range was 0.5 to 1.6, and it predicted the changes between one laboratory's films no better than assuming none. In–Zn and In–Ga–Zn oxides read 0.45 to 0.75, and no oxide of Hf or Zr could be checked. Other temperatures are nearly unchecked, and the cold values can be much lower still, as Si₃N₄'s was at 100 K.", "cautions": ["Some of these results are doubtful; see the notes after them."], "at_300_k_w_per_m_k": 0.833, "along_x_y_and_z_at_300_k_w_per_m_k": [0.811, 0.818, 0.869], "by_temperature_w_per_m_k": {"100 K": 0.426, "150 K": 0.579, "200 K": 0.693, "250 K": 0.775, "300 K": 0.833, "400 K": 0.904, "500 K": 0.943, "600 K": 0.967}, "notes_on_the_results": {"cautions": ["In this cell, some interpolated modes away from Γ are imaginary, and are left out."]}}, "dielectric_response": {"method": "Perturbation theory in r²SCAN+rVV10 by our DFT code, on a shifted 2×2×2 mesh, with the ions' part from the harmonic modes at Γ. One soft mode can dominate that part in a cell.", "known_error": "These weren't themselves checked against measurements. In 356 oxide cells both constants were a median 2% above those of a method in VASP, whose static constant erred by about 25% against measured oxides. That one was 1.6 to 1.8 times too high for five of nine films with much La or Zr, and only 0.4 to 0.6 of the four highest measured constants, those of Nb₂O₅, SrTa₂O₆, LaLuO₃ and a bismuth borate.", "electronic_dielectric_constant": 4.33, "static_dielectric_constant": 20.4, "mean_born_charges_e": {"Hf": 4.97, "La": 4.29, "O": -2.52}}, "run_times": ["r²SCAN+rVV10 relaxation, perturbation theory with a field and Allen–Feldman sums in our DFT code (100 atoms): 840 s on 16 vCPUs (AMD EPYC)."]}